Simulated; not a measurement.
{"formula": "BiNiSe", "space_group": "Pmn2_1", "property": "orbital make-up of the electronic states", "method": {"name": "r²SCAN, with Löwdin's projections of the states", "program": "our DFT code", "known_error": "In our tests on 61 crystals, our DFT code and VASP agreed within 0.05 eV on a centre and 1 point on a share nine times in ten, but another choice of orbitals often changes a share by 10 to 60% of itself, and typically moves a centre by 0.1 eV, or by 0.3 for an early metal's d and 0.7 for a metal's p."}, "notes": ["Our DFT code projects the states on free atoms' orbitals, made orthogonal by Löwdin's method, and our own script averages over energy, so counts and shares are approximate.", "A shell's centre is the mean energy of the middle 80% of its filled states, over all its element's atoms, and its marks are the means around their 10% and 90% points. Its count includes its share of the bonds, so a formally empty shell has one too.", "Energies are from the Fermi level, and states are counted down to −12 eV, or −17 for Bi 6s, Bi 6p and Se 4p. A shell may have gaps between its marks, so its centre is a mean and needn't be a level. Weight in a distant band can pull a mark far out, and the centre too.", "Densities of states are of both spins, and are converged to about 5%, except beside narrow peaks and in dips. Those at the Fermi level are averaged over about 0.1 eV, so beside a steep edge they take in its tail.", "The rest of the states lies in shells that aren't named, such as most elements' outer s, or in no orbital, as between the atoms. Most metals' empty p shells aren't projected on, so their neighbours' counts and shares take in part of that weight.", "These states are calculated without spin–orbit coupling, which would split Bi 6p and Se 4p."], "caution": "The crystal's structure or ground state is in some doubt; see the notes after the results.", "values": {"filled_shells": {"Bi 6s": {"electrons_per_atom": 1.9, "centre_eV": -11.17, "lower_mark_eV": -13.0, "upper_mark_eV": -6.6}, "Bi 6p": {"electrons_per_atom": 3.0, "centre_eV": -3.48, "lower_mark_eV": null, "upper_mark_eV": -1.1}, "Ni 3d": {"electrons_per_atom": 8.8, "centre_eV": -2.13, "lower_mark_eV": -3.7, "upper_mark_eV": -1.1}, "Se 4p": {"electrons_per_atom": 4.6, "centre_eV": -3.89, "lower_mark_eV": -6.0, "upper_mark_eV": -1.2}}, "states_at_the_fermi_level_per_eV_per_atom": 0.48, "mean_states_per_eV_per_atom_in_ranges_from_the_fermi_level": {"−1.5 to 0 eV": 0.6, "−0.3 to 0 eV": 0.57, "0 to 0.3 eV": 0.48, "0 to 1.5 eV": 0.42}, "shares_at_the_fermi_level_percent": {"Ni 3d": 51, "Se 4p": 23, "Bi 6p": 17, "Bi 6s": 4, "the rest": 5}, "states_at_the_fermi_level_per_eV_per_atom_of_its_element": {"Bi 6s": 0.064, "Bi 6p": 0.24, "Ni 3d": 0.73, "Se 4p": 0.33}}, "structure": {"cell": {"a": 3.873, "b": 5.162, "c": 6.243}, "sites": [["Bi", "2a", 0, 0.0262, 0], ["Ni", "2a", 0, 0.2863, 0.3665], ["Se", "2a", 0, 0.4644, 0.7282]], "relaxed_in": "r²SCAN", "starting_structure": "a calculated one from the Alexandria database"}, "ground_state": {"method": "r²SCAN", "program": "our DFT code", "energy_above_hull_meV_per_atom": 12, "magnetic_order": "ferromagnetic"}, "notes_on_the_results": {"notes": ["Part of Bi 6p lies far down, among the s bands, which pull its lower mark down to −7.6 eV, so that isn't given as a value.", "Within 1.5 eV of the Fermi level the density of states, per eV and atom and averaged over about 0.1 eV, is highest (1.57) at the lower end of that range. Within 1.5 eV of the Fermi level it is lowest (0.28) at +0.60 eV.", "The remaining notes are on the crystal's structure and ground state.", "DFT often gives a metal weak moments that the real one lacks, so this one's may not be real."]}, "run_times": {"this_property": ["Our DFT code, r²SCAN single point with density of states, 2 runs (6 atoms, 2,431-point k-mesh for the density of states, spin-polarised): 46 s (378 k-points) and 3.3 min (1,386 k-points) on 16 vCPUs."]}}